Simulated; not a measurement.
{"formula": "Rb2SeBr4Cl2", "space_group": "I4/mmm", "property": "refractive index and optical absorption", "method": {"name": "r²SCAN+rVV10 by independent particles, moved to HSE06's gap, without excitons, local fields, phonons or spin–orbit coupling", "program": "dft", "known_error": "In our tests on 54 crystals with direct gaps over 1.2 eV, it missed the refractive index measured below the gap by 3% on average, while Abbe numbers were about a quarter too high, and absorption near the edge was often only half the measured."}, "notes": ["The onsets share the error of HSE06's gap. In our tests on 150 semiconductors to which it gave 1 to 4 eV, HSE06 missed the measured gap by 0.3 eV on average, and was up to about 1 eV too narrow in ionic ones.", "Coordinates of k are in the reciprocal axes of the conventional cell.", "The remaining notes are on the crystal's structure and ground state.", "The gap of a halide in r²SCAN+rVV10 is typically 25 to 35% too narrow, by our tests."], "caution": "Some of these results are doubtful; see the notes after them.", "structure": {"cell": {"a": 7.32, "c": 10.201}, "sites": [["Rb", "4d", 0, 0.5, 0.25], ["Se", "2a", 0, 0, 0], ["Br", "8h", 0.2489, 0.2489, 0], ["Cl", "4e", 0, 0, 0.2369]], "relaxed_in": "r²SCAN+rVV10", "starting_structure": "a calculated one from the Alexandria database"}, "values": {"refractive_index_at_long_wavelengths": 2.25, "electronic_permittivity": 5.07, "refractive_index_at_589_nm": 2.5, "refractive_index_at_589_nm_by_polarisation": {"across c": 2.62, "along c": 2.25}, "birefringence_at_long_wavelengths": 0.212, "birefringence_at_589_nm": 0.361, "abbe_number": null, "onset_of_direct_absorption_at_1_per_μm_eV": 2.85, "onset_above_band_gap_eV": 0.41, "onset_of_direct_absorption_at_10_per_μm_eV": 2.9, "direct_absorption_at_589_nm_per_μm": 0, "efficiency_of_an_ideal_solar_cell_0.5_μm_thick_by_direct_absorption_percent": 5.3}, "ground_state": {"method": "r²SCAN+rVV10", "program": "dft", "energy_above_hull_meV_per_atom": 4, "magnetic_order": "none"}, "notes_on_the_results": {"notes": ["Every transition is moved up by 0.51 eV, which makes the least direct gap 2.85 eV, as in HSE06. The band gap in HSE06 is 2.44 eV, and without phonons nothing is absorbed between the two.", "The transition across r²SCAN+rVV10's least direct gap, at the zone-boundary point k = (0.5, 0, 0.5), is allowed: its Kane energy 2|p|²/m is 3.07 eV, as a mean over polarisations (4.3 across c and 0.68 along c). That is summed over the 2 transitions within about 0.03 eV of the lowest.", "The polarisations' onsets lie close together: their spread, from where one reaches 1 per μm to where all do, is 0.01 eV.", "Up to 10 eV, the mean ε₂, smoothed by 0.1 eV, has peaks of 7.3 at 3.3 eV, 8.8 at 4.2 eV and 5.1 at 9.3 eV.", "The mean index rises by 0.3028 from 656 to 486 nm, for an Abbe number of 5.0, which doesn't count, since with phonons the crystal would absorb some of that light across its indirect gap.", "Sunlight (AM1.5G) offers 6.9 mA/cm² above the band gap of 2.44 eV, of which a film 500 nm thick on a mirror, with no reflection at its front, absorbs 2.7 by direct transitions. With only the radiative loss of a perfect absorber with that gap, a film's efficiency would be 5.3%. With so indirect a gap a real film also absorbs with a phonon's help, as silicon does, and could be far more efficient.", "Spin–orbit coupling, which is left out, narrows the band gap by 0.06 eV, and may move the onsets by as much."]}, "run_times": {"this_property": ["HSE06 single point with band energies (9 atoms, 75 k-points, bands at 5 k-points): 24 s on 16 vCPUs (Intel Xeon).", "r²SCAN+rVV10 single point with independent-particle optics (9 atoms, 75 k-points, 87 bands, k·p interpolation between the k-points): 24 s on 4 vCPUs (Intel Xeon).", "r²SCAN+rVV10 single point with independent-particle optics (9 atoms, 75 k-points, 1 k-point for the optics, 18 empty bands): 20 s on 4 vCPUs (Intel Xeon).", "Together these used 9.3 vCPU-minutes."]}}